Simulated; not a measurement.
{"fragment": "Ti(cyclo[CCHCHCHCHCH])", "formula": "TiC6H5", "face": "Ti₅Si₃(0001)", "about": "Part of a network of reactions for the thermal atomic layer deposition of Ti5Si3 on itself. The slab was cut from the crystal at rev-vdW-DF2's lattice (a = 7.444, c = 5.105 Å), and is 7.7 Å thick, with its lowest 53% of atoms held and Si and Ti outermost. In rev-vdW-DF2 it had the lowest surface energy of 13 endings of 3 low-index faces that aren't polar, each in its smallest cell, at chemical potentials midway between those of the film's equilibria with its two neighbouring solids. It's a magnet in rev-vdW-DF2, with up to 0.3 μB on an atom, and the learned potentials that proposed its structures take no spin. In rev-vdW-DF2's tests of this slab with Cl, CO and an adatom, a finer k-mesh than the energies' moved an energy of adsorption by up to 0.005 eV (0.2%), and more held layers by 0.08 eV (3.8%), where the percentages are of those energies' mean size. The moments lie in the slab's held underside, and the calculated crystal has none. They vary by a few μB a cell with the method and the k-mesh, at little cost in energy. r²SCAN+rVV10 would make the clean slab a stronger magnet, and 10 meV an atom lower than without spin, but that state isn't used.", "method": "Plane-wave PAW DFT. rev-vdW-DF2 made the structures and vibrations, from starts that learned potentials proposed, and r²SCAN+rVV10, optB88-vdW and RPBE are single points on those structures. optB88-vdW is close kin to rev-vdW-DF2, so their agreement shows little, and RPBE has no dispersion, so it binds large fragments too weakly. A star marks what is adsorbed. Each fragment is alone in its cell on a clean face, where a film that grows is crowded and rough. Energies are electronic, with no zero-point energy unless they say so. The slab is Ti54Si36, with its lowest 48 atoms held, in a cell of 1.44 nm² by 25 Å, with a dipole correction. Its k-mesh is 2×2 shifted for structures and 3×3 shifted for energies, which are extrapolated from a Gaussian smearing of 0.2 eV. Each energy had a search for lower electronic states. rev-vdW-DF2's also tested for a magnet, and the other methods have spin only where it found one. Free molecules and solids were relaxed in rev-vdW-DF2 too, in cells and meshes of their own, and each method has one cutoff for them and the slab. Atoms count as bonded within 1.22 times the sum of their covalent radii plus 0.1 Å, and hollows of different stacking aren't told apart. Wavenumbers are with the slab held still, so by the reduced mass the stretch of a bond to one of its atoms is too low, by up to about half where that atom is much the lighter.", "search": "The learned potential PET-MAD relaxed 112 starts, which were made by docking it at random sites. It then tried 96 changes to the lowest. Another learned potential relaxed 144 more starts. DFT relaxed 5 of the proposed structures.", "known_errors": ["Against 9 binding energies of H, O and small molecules on Ru, Rh and Ir, derived from measurements, the mean absolute error was 0.33 eV (29% of the mean size) in rev-vdW-DF2, 0.49 (43%) in r²SCAN+rVV10, 0.33 (29%) in optB88-vdW and 0.29 (25%) in RPBE. In rev-vdW-DF2, all of them were too strong. RPBE's error is mostly that of NH₃ and two alkanes, which it binds too weakly or not at all. In rev-vdW-DF2, 7 differences between them of over 0.2 eV (0.61 on average) were 25% off, and 100% had the right sign. So rev-vdW-DF2 missed our pass mark (0.2 eV and 25%, with differences under 50% off and 85% right in sign). Trends between faces are barely tested. No measured case had a halogen, a precursor or a large ligand, or was on Mo or a compound.", "In all 26 whole reactions that were checked against tabulated enthalpies (of metal halides, carbonyls and RuO₄), all four methods put the way from the gaseous precursor to the film too far uphill, by a mean 1.6 to 1.9 eV a molecule (47% to 57% of the mean size). Their spread doesn't show this error, and how it's shared among the steps is unknown.", "A random 75 early fragments were searched again, about three times as hard and from another seed. In rev-vdW-DF2 that found a state over 0.1 eV lower (3% of a mean formation energy) in 6 of them, by at most 0.8 eV. The larger ones among them had had about 50 to 65 starts on PET-MAD, where later ones have 112."], "first_starts_that_became_something_else_on_PET-MAD": {"TiH(cyclo[CCCHCHCHCH])*": 1}, "formation_energy_eV": {"reaction": "Ti(solid) + 6 CH4(g) → Ti(cyclo[CCHCHCHCHCH])* + 9.5 H2(g)", "rev-vdW-DF2": 4.59, "r²SCAN+rVV10": 5.47, "optB88-vdW": 4.75, "RPBE": 6.92, "range": "2.33 eV, 43% of their mean size (0.88 eV without RPBE)", "signs": "agree"}, "in_rev-vdW-DF2": {"bonded": "Ti to 3 Si and 4 Ti; C to 1 Si and 1 Ti; C to 1 Ti (×4); C to 3 Ti; H to 1 Ti", "bonds_to_the_slab_Å": {"Ti1–Si(s)": [2.53, 2.61, 2.66], "Ti1–Ti(s)": [2.54, 3.01, 3.3, 3.3], "C2–Si(s)": [1.99], "C2–Ti(s)": [2.48], "C3–Ti(s)": [2.21], "C5–Ti(s)": [2.31], "C7–Ti(s)": [2.41, 2.55, 2.66], "H8–Ti(s)": [2.13], "C9–Ti(s)": [2.31], "C11–Ti(s)": [2.42]}, "own_bonds_Å": {"Ti1–C2": 2.18, "Ti1–C3": 2.3, "C2–C3": 1.48, "C3–C5": 1.41, "C5–C7": 1.48, "C7–C9": 1.48, "C2–C11": 1.47, "C9–C11": 1.39}, "bader_charge_e": "not given, as its basins were doubtful", "work_function_eV": {"clean": 4.54, "with_it": 4.0}, "d_band_centre_of_the_bonded_atoms_when_clean_eV": 0.99, "moment_of_the_cell_μB": {"clean": 2.07, "with_it": 3.72}, "largest_move_of_a_slab_atom_Å": 0.28, "wavenumbers_cm-1": "122 135 167 210 242 259 266 306 326 377 487 555 584 614 671 719 763 790 876 886 920 975 1058 1093 1101 1145 1220 1295 1315 1364 1431 2719 2759 3071 3078 3095", "poses_and_their_eV_above_it_on_the_structures_mesh": [["Ti to 3 Si and 4 Ti; C to 1 Si and 1 Ti; C to 1 Ti (×4); C to 3 Ti; H to 1 Ti", 0.0], ["Ti to 3 Si and 3 Ti; C to 1 Si and 2 Ti; C to 1 Ti; H to 1 Ti", 0.05], ["Ti to 3 Si and 3 Ti; C to 3 Ti; C to 1 Ti (×2); C to 1 Si and 1 Ti", 0.15], ["Ti to 3 Si and 3 Ti; C to 1 Si and 2 Ti; C to 1 Ti; C to 2 Ti", 0.23]], "structure_Å": "Ti1 0.00 0.00 1.24; C2 -1.70 -1.31 1.61; C3 -0.53 -2.08 2.07; H4 0.31 -1.61 2.65; C5 -0.69 -3.47 2.09; H6 0.02 -4.15 2.57; C7 -2.03 -3.94 1.67; H8 -2.17 -5.03 1.87; C9 -3.18 -3.14 2.17; H10 -4.04 -3.62 2.62; C11 -3.02 -1.77 2.09; H12 -3.79 -1.05 2.40; Ti(s) 0.17 0.14 -1.29; Ti(s) -2.04 2.12 -0.27; Ti(s) 2.78 1.05 -0.21; Ti(s) -0.47 -2.67 -0.07; Si(s) -2.02 -0.53 -0.19; Si(s) 0.48 2.38 0.16; Si(s) 1.90 -1.33 0.05; Ti(s) -2.04 -5.43 -0.22; Ti(s) -3.43 -2.74 -0.09"}, "doubts": ["Some of these results are doubtful; see the notes after them."], "notes_on_the_results": {"doubts": ["It has no spin in r²SCAN+rVV10, which would make the slab a stronger magnet. Its energy includes rev-vdW-DF2's change with spin less the clean slab's, of -0.06 eV.", "It had the program's warning on its electronic state: unconfirmed state."]}, "run_times": ["a search for a fragment's poses with the learned potential PET-MAD (102 atoms): 1,115 s on 16 vCPUs (AMD EPYC).", "relaxations with a learned potential, and not DFT (102 atoms): 37 s on one shared H100.", "rev-vdW-DF2 relaxation of a slab, 6 runs (90 to 102 atoms): 360 to 1,265 s each on 16 vCPUs (AMD EPYC, Intel Xeon).", "rev-vdW-DF2 single point on a slab, with a search for lower electronic states, 4 runs (90 to 102 atoms): 38 to 9,352 s each on 16 vCPUs (AMD EPYC, Intel Xeon).", "r²SCAN+rVV10 single point on a slab, with a search for lower electronic states, 2 runs (90 to 102 atoms): 300 to 334 s each on 16 vCPUs (Intel Xeon).", "optB88-vdW single point on a slab, with a search for lower electronic states (90 atoms): 889 s on 16 vCPUs (AMD EPYC).", "RPBE single point on a slab, with a search for lower electronic states (90 atoms): 1,175 s on 16 vCPUs (AMD EPYC).", "rev-vdW-DF2 single point on a slab, with a search for lower electronic states, 2 runs (102 atoms): 762 to 939 s each on 32 vCPUs (AMD EPYC).", "rev-vdW-DF2 force constants of an adsorbate by finite differences in the DFT code, 2 runs (102 atoms): 1,632 to 2,715 s each on 16 vCPUs (AMD EPYC, Intel Xeon).", "optB88-vdW single point on a slab, with a search for lower electronic states (102 atoms): 377 s on 32 vCPUs (AMD EPYC).", "RPBE single point on a slab, with a search for lower electronic states (102 atoms): 942 s on 32 vCPUs (AMD EPYC)."]}